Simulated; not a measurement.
{"formula": "CsIn2WF8", "space_group": "P-1", "property": "altermagnetism and spin splitting", "method": {"name": "r²SCAN+U (U = 3 eV on W)", "program": "dft", "known_error": "Its classing of a given order agreed with a second analysis for all 137 antiferromagnets in our tests, so it is as sure as the calculated order and structure."}, "notes": ["These values belong to the calculated collinear order, which may well not be the real one, and another order would have others.", "The values leave out spin–orbit coupling.", "The remaining notes are on the crystal's structure and ground state.", "The gap in r²SCAN+U may be too narrow, but a U on Mo or W can also open a gap in a crystal that is really a metal.", "The magnetic orders were compared without spin–orbit coupling, which is strong on W, and can change which is lowest.", "r²SCAN+U can choose the wrong magnetic order, or give one to a crystal that really has none."], "caution": "The crystal's structure or ground state is in some doubt; see the notes after the results.", "structure": {"cell": {"a": 5.484, "b": 5.823, "c": 7.137, "alpha": 95.03, "beta": 96.73, "gamma": 91.8}, "sites": [["Cs", "1a", 0, 0, 0], ["In", "2i", 0.4789, 0.4962, 0.7346], ["W", "1b", 0, 0, 0.5], ["F", "2i", 0.1326, 0.2695, 0.6926], ["F", "2i", 0.152, 0.7622, 0.6483], ["F", "2i", 0.2909, 0.033, 0.3734], ["F", "2i", 0.4463, 0.7042, 0.0034]], "relaxed_in": "r²SCAN+U (U = 3 eV on W)", "starting_structure": "a calculated one from the Alexandria database"}, "values": {"is_altermagnet": false, "largest_spin_moment_within_a_sphere_μB": 0.91}, "ground_state": {"method": "r²SCAN+U", "program": "dft", "energy_above_hull_meV_per_atom": 213, "magnetic_order": "antiferromagnetic", "kind_of_order_is_decided_in_this_method": false}, "notes_on_the_results": {"notes": ["In the calculated order, spins are parallel out to 5.82 Å, and opposed in all of the W–W pairs at 7.14 Å and in none at 7.87 Å. The real crystal's pattern can be another.", "It isn't an altermagnet, since a translation takes one spin's atoms to the other's, which makes the two spins' bands the same at every k-point. None of the orders that were searched is one.", "The remaining notes are on the crystal's structure and ground state.", "Started from a learned potential's guess instead, DFT relaxes the crystal into another form, with space group P-1 and 21.35 Å³ per atom, which is 14 meV per atom lower, and which the energy above the hull doesn't count.", "The lowest calculated mixture of competing phases rests on the fitted energy of W, with which that metal's compounds are usually off by 0.1 eV for each of its atoms, and seldom by over 0.3. Alloys and other metal-rich compounds of W are left out in r²SCAN+U, and one of them might lower the mixture."]}}